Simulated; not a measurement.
{"formula": "Sr3Ga2Si2", "space_group": "Immm", "property": "relaxed structure and formation energy", "method": {"name": "r²SCAN", "program": "dft", "known_error": "On alloys and other crystals with few anions or none in our tests, it missed measured formation enthalpies by 0.05 eV per atom and volumes by 1.5% on average. Its competing phases and elements may have used one too. Put on one zero, their energies agreed within 0.13 meV per atom in nine of ten, but about one magnetic run in fifty ended in another state."}, "notes": ["A learned potential took the relaxation's first steps, and DFT finished it. No distortion of lower symmetry was looked for, except any that an order of spins or orbitals brings, so the crystal may be unstable against one.", "The hull is built from a list of measured and predicted phases of these elements, in the same method. Most of those were relaxed by a learned potential and then loosely by DFT, which in a few left the potential's cell as it was.", "The states at the Fermi level are averaged over about 0.1 eV.", "A label such as Sr1 counts that element's sites, in the structure's order.", "Our list of phases has no other structure of this formula, so none was compared."], "structure": {"cell": {"a": 4.162, "b": 4.788, "c": 18.932}, "sites": [["Sr", "2a", 0, 0, 0], ["Sr", "4j", 0.5, 0, 0.1833], ["Ga", "4i", 0, 0, 0.4353], ["Si", "4j", 0.5, 0, 0.3629]], "relaxed_in": "r²SCAN", "before_relaxation": {"source": "a calculated one, made by putting other elements into a structure from the Materials Project or the Crystallography Open Database and relaxing it with the learned potential PET-OMat", "space_group": "Immm", "cell": {"a": 4.211, "b": 4.793, "c": 18.955}, "sites": [["Sr", "2a", 0, 0, 0], ["Sr", "4j", 0.5, 0, 0.1833], ["Ga", "4i", 0, 0, 0.4351], ["Si", "4j", 0.5, 0, 0.3616]]}}, "values": {"formation_energy_eV_per_atom": -0.586, "energy_above_hull_meV_per_atom": 0, "cohesive_energy_eV_per_atom": 3.5, "band_gap_eV": 0.0, "states_at_fermi_level_per_eV_per_atom": 0.27, "unenhanced_sommerfeld_coefficient_mJ_per_K2_per_mol_of_atoms": 0.64, "density_g_per_cm3": 4.04, "volume_Å3_per_atom": 26.95, "magnetic_order": "none", "dimensions_of_bonding": 3, "is_polar": false, "nearest_neighbours_Å": {"Ga–Ga": 2.45, "Ga–Si": 2.49, "Sr–Ga": 3.28}, "neighbours": {"Sr1": "8 Ga at 3.40 Å, 4 Si at 3.53 Å and 6 Sr (4 at 4.05 and 2 at 4.16 Å)", "Sr2": "2 Ga at 3.28 Å, 5 Si (4 at 3.29 and 1 at 3.40 Å) and 8 Sr (2 at 4.05, 4 at 4.06 and 2 at 4.16 Å)", "Ga": "1 Ga at 2.45 Å, 2 Si at 2.49 Å and 6 Sr (2 at 3.28 and 4 at 3.40 Å)", "Si": "2 Ga at 2.49 Å (113° apart) and 7 Sr (4 at 3.29, 1 at 3.40 and 2 at 3.53 Å)"}, "lowest_mixture_of_other_formulas": [{"formula": "Sr4GaSi3", "space_group": "Pmm2", "share_of_atoms": 0.571, "formation_energy_eV_per_atom": -0.545, "structure_is_from": "the Materials Project"}, {"formula": "Sr2Ga3Si", "space_group": "Fmmm", "share_of_atoms": 0.429, "formation_energy_eV_per_atom": -0.607, "structure_is_from": "OQMD"}], "energy_above_that_mixture_meV_per_atom": -14}, "notes_on_the_results": {"notes": ["The formation energy is relative to fcc Sr (ferromagnetic in r²SCAN, unlike the real metal; the moments lower it by about 8 meV per atom), α-Ga and diamond Si.", "The relaxed crystal is itself among the listed phases, one built by analogy with a form of Sr₃Al₂Si₂.", "No moments survive from a start with parallel spins.", "Its electrons could fill whole bands, but these overlap the next by at least 1.47 eV."]}, "run_times": {"relaxation_and_ground_state": ["The learned potential PET-MAD, first guess at the structure, which DFT may not use (7 atoms): 10 s on 4 vCPUs (Intel Xeon).", "r²SCAN single point, 4 runs (7 atoms): from 12 s (48 k-points, spin-polarised) to 21 s (512 k-points) on 4 vCPUs (AMD EPYC), summing to 61 s.", "r²SCAN relaxation (7 atoms, 200 k-points, 5 steps): 10 s on 16 vCPUs (AMD EPYC).", "r²SCAN single point with band energies (7 atoms, 288 k-points, bands at 239 k-points): 8 s on 16 vCPUs (AMD EPYC).", "Together these used 9.5 vCPU-minutes."]}}